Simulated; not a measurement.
{"formula": "MnF2", "space_group": "P4_2/mnm", "property": "the optical frequencies, with the atoms that move in each", "method": {"name": "lattice dynamics at Γ, starting from the crystal as relaxed in vdW-DF2", "program": "VASP 6.6.1", "run_in": "vdW-DF2", "as_run": ["VASP calculated the vibrations at Γ from displacements in vdW-DF2, for the relaxed crystal, in its magnetic order."], "in_general": "The harmonic frequencies at the zone centre of the primitive cell are calculated in the ground state's own method and magnetic order, for a metal or an insulator. They leave out the longitudinal shift, anharmonicity and the rest of the zone, so they can't show that a crystal is stable. Against 15 or more crystals' measurements, r²SCAN's and HSE06's highest frequency was typically 2 or 3% off, more if soft. Our DFT code gives the force constants, or VASP the forces on displaced atoms, from which our own scripts take them. The scripts impose the crystal's symmetry and the acoustic sum rule, and find the modes."}, "notes": ["VASP calculated the vibrations at Γ from displacements in vdW-DF2, for the relaxed crystal, in its magnetic order."], "values": {"lowest_optical_vibration_at_Γ_in_cm⁻¹": 58, "highest_vibration_at_Γ_without_the_longitudinal_shift_in_cm⁻¹": 436}, "structure": {"cell": {"a": 4.971, "c": 3.368}, "sites": [["Mn", "2a", 0, 0, 0], ["F", "4f", 0.3029, 0.3029, 0]], "relaxed_in": "vdW-DF2", "starting_structure": "a measured one from the Crystallography Open Database"}, "notes_on_the_results": {"notes": ["Optical vibrations at Γ in cm⁻¹, each with the element that has the largest share of its kinetic energy: 58 (100% F), 112 (81% Mn), 150 (×2, 73% F), 204 (×2, 100% F), 215 (100% F), 238 (59% F), 240 (×2, 97% Mn), 283 (81% F), 293 (100% F), 328 (×2, 83% F), 436 (100% F). In a polar crystal these are the transverse frequencies.", "Each element's frequency in cm⁻¹, if one of its atoms moved in every primitive cell, all in step, with the other atoms held, as a root mean square over sites and directions: Mn 187 and F 246. That leaves out the forces between an atom and its own copies, the nearest 3.4 Å away, so an atom that moved alone could be far faster. The root mean square of all the frequencies at Γ, with the three acoustic ones as zero, is 228 cm⁻¹."]}, "run_times": {"this_calculation": ["VASP, vdW-DF2 forces in one displaced cell for Γ phonons, 5 runs (6 atoms, 160 k-points, spin-polarised): 78 s to 1.7 min each on 16 vCPUs, summing to 8.0 min."]}}